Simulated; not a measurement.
{"material": "amorphous As₃₁Se₆₉", "family": "infrared chalcogenide glasses", "design": {"base": "Se", "second": "As", "second_percent": 31, "third": null, "third_percent": 0, "fourth": null, "fourth_percent": 0}, "nominal_atomic_percent": {"As": 31.0, "Se": 69.0}, "method": "One cell of this glass, which learned potentials quenched from the melt and DFT then relaxed. One cell's values scatter about the glass's. The melts were cooled under a load, which was chosen to bring six trial glasses near their measured densities. So fast a quench leaves more disorder than a real glass has, and the composition may really crystallise or unmix. VASP then calculated the cells in r²SCAN+rVV10 at one k-point, without spin. A cell counts as relaxed if no force is over 0.15 eV/Å. A learned potential proposes how the ions follow a strain or a field, and directions in which it slides are pinned. That can leave one cell's modulus a fifth too high. The moduli are Voigt's averages, an upper bound. Neighbours are counted within 0.4 Å of the sum of their covalent radii but not across four-membered rings, and their means are over the atoms. The mean bond length averages each kind of bond's median. The formation energy is from the elements' crystals and molecules, whose runs had their own cutoff and k-meshes, with no correction. The electrons' responses are plain r²SCAN's. The spectrum is of independent electrons on a finer mesh, with the empty bands raised by HSE06's shift. Tauc's line is fitted where α is 100,000 to 400,000 per cm. The index is at 1550 nm, from that spectrum alone. The index leaves out the defects' absorption, below the Tauc gap or under 0.25 eV in r²SCAN. A nearly gapless cell's index can be a fifth from the others'.", "check_against_measurements": {"summary": "Against measurements on chalcogenide films and glasses, this method's mean error, and its root-mean-square error in a change, were: density 3% low and 4% (32 cases, and 1 with no value); Young's modulus 14% low and 20% (32 cases); index 7% high and 11% (18 cases); dielectric constant κ 4% high and 24% (8 cases, and 2 with no value); Tauc gap 22% low and 29% (27 cases). Over amorphous materials of all sorts, they were 1% high and 2% for 50 bond lengths, and 1% high and 13% for 53 coordination numbers. Between like materials the Tauc gap did no better than predicting no change. There were too few cases to judge dielectric constant κ. No formation energy or thermal conductivity was compared.", "properties": {"density": {"bar": "met", "least_change_taken_as_resolved": "10%"}, "Young's modulus": {"bar": "missed, with an error in a change of 20%, against a bar of 13% and 44% for predicting no change", "least_change_taken_as_resolved": "22%"}, "refractive index": {"bar": "missed, with an error in a change of 11%, against a bar of 3.5% and 22% for predicting no change", "least_change_taken_as_resolved": "13%"}, "mean bond length": {"bar": "missed, with an error in a change of 2.7% among films, against a bar of 2% and 22% for predicting no change", "least_change_taken_as_resolved": "4%"}, "mean coordination number": {"bar": "missed, with an error in a change of 13% (15% among films), against a bar of 10% and 69% for predicting no change", "least_change_taken_as_resolved": "17%"}}, "failed": {"Tauc gap, between like materials": "an error in a change of 29%, against a bar of 9% and 24% for predicting no change"}}, "atoms_in_the_cell": {"As": 30, "Se": 67}, "density_g_per_cm3": 4.374, "youngs_modulus_gpa": 14.728, "mean_coordination": 2.33, "mean_bond_length_angstrom": 2.418, "formation_energy_ev_per_atom": -0.002, "static_dielectric_constant": 10.201, "refractive_index": 2.808, "tauc_gap_ev": 1.548, "bulk_modulus_gpa": 11.856, "shear_modulus_gpa": 5.696, "electronic_dielectric_constant": 7.939, "hse06_gap_between_levels_at_gamma_ev": 0.996, "failures": [], "structure_from_the_learned_potential": {"cubic_cell_side_angstrom": 14.114, "positions_angstrom": {"As": [[12.526, 8.013, 8.681], [0.022, 4.597, 4.947], [1.115, 1.336, 12.763], [2.742, 6.879, 0.727], [6.023, 6.747, 10.44], [9.407, 7.379, 10.05], [3.543, 12.72, 1.818], [7.177, 6.755, 2.335], [5.748, 9.879, 5.077], [3.289, 4.207, 13.1], [10.48, 10.359, 13.651], [8.58, 1.749, 12.021], [13.686, 8.123, 11.943], [4.669, 3.084, 10.344], [6.291, 13.828, 3.157], [10.341, 3.911, 3.347], [14.005, 4.939, 13.345], [1.224, 7.958, 5.995], [12.303, 11.147, 2.267], [9.826, 13.735, 2.341], [8.875, 10.2, 6.656], [13.247, 10.641, 6.134], [4.81, 10.376, 13.886], [1.14, 1.494, 10.248], [10.206, 7.207, 3.377], [1.047, 12.874, 7.789], [11.797, 1.767, 10.321], [8.027, 8.188, 13.119], [10.006, 13.482, 6.463], [5.741, 6.285, 5.838]], "Se": [[7.702, 6.298, 8.752], [9.417, 10.627, 8.961], [12.875, 1.43, 13.258], [2.397, 1.765, 3.933], [1.511, 3.681, 6.789], [4.538, 7.857, 4.451], [4.041, 13.642, 9.57], [0.411, 7.294, 9.777], [4.802, 0.08, 5.106], [11.942, 9.494, 11.242], [12.584, 3.411, 0.479], [12.23, 6.277, 12.543], [8.155, 12.184, 12.307], [13.059, 7.215, 6.374], [11.842, 12.275, 0.17], [8.754, 2.256, 0.277], [3.766, 4.722, 1.27], [4.139, 5.769, 7.595], [12.25, 5.27, 2.812], [0.47, 10.559, 8.173], [9.271, 1.2, 7.846], [11.381, 2.208, 4.766], [3.242, 12.394, 5.047], [9.33, 6.204, 1.363], [5.575, 3.804, 12.452], [11.848, 0.917, 2.864], [8.797, 6.146, 12.102], [9.399, 5.473, 4.944], [0.624, 3.095, 3.102], [5.813, 1.74, 7.461], [13.554, 13.066, 5.975], [1.201, 13.059, 12.894], [7.878, 12.369, 6.379], [4.67, 12.809, 13.831], [4.856, 11.584, 10.333], [11.382, 2.198, 7.976], [9.847, 13.752, 11.835], [6.813, 9.035, 7.068], [10.321, 11.666, 3.582], [4.852, 4.336, 4.733], [13.978, 13.616, 9.794], [6.126, 7.371, 0.236], [4.13, 10.899, 6.592], [6.938, 0.722, 0.364], [1.206, 13.007, 1.116], [6.565, 2.97, 5.589], [2.587, 9.941, 13.003], [0.796, 9.861, 4.53], [8.273, 11.379, 0.409], [5.42, 1.589, 1.93], [8.12, 8.764, 3.237], [11.645, 9.053, 1.233], [13.631, 3.289, 10.101], [10.213, 3.325, 11.279], [1.444, 1.5, 6.074], [6.788, 2.857, 9.294], [1.614, 6.296, 4.276], [11.082, 6.082, 8.947], [11.117, 12.037, 8.157], [6.714, 8.953, 11.19], [4.45, 0.944, 11.452], [3.034, 10.15, 10.667], [4.219, 7.613, 9.026], [2.986, 6.528, 12.452], [8.368, 0.779, 3.91], [3.879, 10.309, 1.992], [0.41, 6.494, 1.011]]}}, "structure_relaxed_by_dft": {"cubic_cell_side_angstrom": 14.198, "positions_angstrom": {"As": [[12.681, 8.097, 8.886], [0.048, 4.926, 4.587], [1.183, 1.327, 12.72], [2.834, 7.009, 0.732], [6.102, 6.746, 10.486], [9.468, 7.351, 10.094], [3.651, 12.873, 1.786], [7.374, 6.697, 2.363], [5.656, 10.008, 5.117], [3.396, 4.276, 13.284], [10.738, 10.642, 13.858], [8.707, 1.644, 12.082], [13.648, 8.205, 12.105], [4.673, 2.993, 10.539], [6.37, 13.989, 3.271], [10.464, 4.044, 3.445], [14.129, 5.047, 13.31], [1.321, 7.961, 5.839], [12.549, 11.439, 2.41], [9.868, 13.847, 2.47], [8.822, 10.163, 6.802], [13.228, 10.567, 6.135], [4.688, 10.292, 14.088], [1.138, 1.407, 10.191], [10.238, 7.448, 3.584], [0.968, 12.888, 7.75], [11.833, 1.761, 10.257], [8.165, 8.155, 13.17], [10.045, 13.52, 6.562], [5.793, 6.38, 5.929]], "Se": [[7.77, 6.369, 8.724], [9.328, 10.729, 9.099], [13.026, 1.48, 13.225], [2.381, 2.071, 4.0], [0.626, 3.719, 6.697], [4.662, 7.882, 4.37], [3.864, 13.584, 9.701], [0.455, 7.344, 10.061], [4.862, 0.216, 5.163], [11.902, 9.35, 10.893], [12.833, 3.413, 0.372], [12.23, 6.335, 12.662], [8.286, 12.177, 12.33], [13.441, 6.81, 6.286], [11.968, 12.619, 0.346], [8.957, 2.104, 0.248], [3.854, 4.841, 1.356], [4.134, 5.884, 7.625], [12.411, 5.41, 2.887], [0.45, 10.558, 8.142], [9.247, 1.158, 7.941], [11.46, 2.276, 4.797], [3.219, 12.693, 4.948], [9.638, 6.425, 1.452], [5.625, 3.654, 12.649], [11.864, 1.025, 2.856], [8.801, 6.076, 12.153], [9.457, 5.574, 5.036], [0.565, 3.1, 2.972], [5.824, 1.783, 7.619], [13.551, 12.967, 5.911], [1.284, 13.149, 12.92], [7.935, 12.357, 6.348], [4.8, 12.719, 13.895], [4.607, 11.469, 10.414], [11.35, 2.204, 7.934], [9.984, 13.738, 11.813], [6.617, 9.201, 7.18], [10.528, 11.812, 3.733], [4.905, 4.363, 4.896], [13.989, 13.647, 9.757], [6.332, 7.236, 0.267], [3.88, 11.011, 6.42], [7.11, 0.595, 0.37], [1.328, 13.248, 1.063], [6.623, 3.002, 5.76], [2.429, 9.983, 13.296], [0.559, 9.769, 4.38], [8.483, 11.389, 0.356], [5.559, 1.571, 1.838], [8.163, 8.772, 3.367], [11.878, 9.354, 1.367], [13.73, 3.231, 10.113], [10.271, 3.286, 11.282], [1.257, 1.603, 6.032], [6.784, 2.922, 9.452], [1.952, 6.335, 4.138], [11.199, 6.15, 8.959], [11.099, 12.0, 8.211], [6.769, 8.939, 11.3], [4.457, 0.803, 11.553], [2.776, 10.105, 10.911], [4.248, 7.647, 9.164], [3.197, 6.614, 12.574], [8.429, 0.874, 4.025], [3.758, 10.444, 2.117], [0.476, 6.598, 0.901]]}}, "run_times": ["melt and quench on a learned NEP in LAMMPS, and an anneal on PET-MAD-S 1.6, 6 runs (97 to 103 atoms): 758 to 1,404 s each on 4 vCPUs (AMD EPYC, Intel Xeon).", "r²SCAN+rVV10 relaxation in VASP, 6 runs (97 to 103 atoms): 374 to 1,556 s each on 16 vCPUs (AMD EPYC).", "r²SCAN response to a field in VASP, 3 runs (97 to 103 atoms): 1,723 to 3,752 s each on 16 vCPUs (AMD EPYC, Intel Xeon).", "r²SCAN+rVV10 force constants in VASP, 3 runs (97 to 103 atoms): 429 to 570 s each on 16 vCPUs (Intel Xeon).", "r²SCAN+rVV10 elastic constants in VASP, 6 runs (97 to 103 atoms): 664 to 1,472 s each on 16 vCPUs (AMD EPYC, Intel Xeon).", "HSE06 levels in VASP, 4 runs (97 to 103 atoms): 183 to 264 s each on 16 vCPUs (AMD EPYC, Intel Xeon).", "r²SCAN optical spectrum in VASP, 4 runs (97 to 103 atoms): 661 to 1,340 s each on 16 vCPUs (AMD EPYC).", "r²SCAN response to a field in VASP, with no result: 77 s on 16 vCPUs (Intel Xeon)."]}